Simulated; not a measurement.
{"formula": "Fe2Co4GaSi", "space_group": "R-3m", "property": "magnetocrystalline anisotropy and orbital moments", "method": {"name": "r²SCAN with spin–orbit coupling, in the projected form, by second variation, summed by tetrahedra", "program": "dft", "known_error": "On 20 ferromagnetic metals in our tests, given their measured structures and orders, it had the measured easy direction for 16 and the anisotropy constant within a factor of two for 10, but another order can reverse its sign. r²SCAN has no unique form for spins that can tilt. On 60 random magnets with small cells, in the DFT code but with smearing, older PAW data and coarser k-meshes, the spin–orbit part in its multicollinear form, which we trust less, differed from the projected form's by a median of 21%, and had the other sign for 6. In the projected form, second variation came within 10% of self-consistent runs for 56 of the 58 of those that had both."}, "notes": ["Spin–orbit coupling is added to the collinear state by second variation. In r²SCAN the spin moments within atomic spheres are Fe 3.01, Co1 1.37, Co2 1.45, Ga −0.05 μB. The magnetic atoms are taken to be those of Fe, Co1 and Co2.", "The anisotropy is for 0 K, and includes the dipolar energy. We haven't tested the orbital moments against measurements.", "An element's sites are numbered as they come in the structure.", "The remaining notes are on the crystal's structure and ground state.", "r²SCAN can give a metal moments that are too large, or that the real one lacks, and can choose the wrong order."], "caution": "Some of these results are doubtful; see the notes after them.", "structure": {"cell": {"a": 3.982, "c": 19.518}, "sites": [["Fe", "6c", 0, 0, 0.2505], ["Co", "6c", 0, 0, 0.1276], ["Co", "6c", 0, 0, 0.3779], ["Ga", "3a", 0, 0, 0], ["Si", "3b", 0, 0, 0.5]], "relaxed_in": "r²SCAN", "starting_structure": "a calculated one from the Materials Project"}, "values": {"anisotropy_constant_MJ_per_m3": 0.016, "anisotropy_energy_meV_per_magnetic_atom": 0.0014, "easy_axis": "c", "direction_is_clear_of_the_k_point_error": false, "spin_magnetisation_T": 1.44, "orbital_moments_μB": {"spins along c": {"Fe": 0.044, "Co1": 0.034, "Co2": 0.042, "Si": -0.003}, "spins along a": {"Fe": 0.043, "Co1": 0.037, "Co2": 0.039, "Si": -0.003}}}, "ground_state": {"method": "r²SCAN", "program": "dft", "energy_above_hull_meV_per_atom": 0, "magnetic_order": "ferromagnetic"}, "notes_on_the_results": {"notes": ["The easy axis comes out as c. Spins at right angles to it, along a, cost 0.0014 meV per magnetic atom more, so K = 0.0155 MJ/m³, to within about 0.0087 from the k-points and how they are summed. K is too near its error, so which direction is easier isn't settled.", "In meV per magnetic atom, the energy along a less that along c is made of +0.0023 from spin–orbit coupling in second variation with smearing, −0.0006 from removing the smearing and −0.0003 from the dipolar fields between the atoms (without a sample's shape). Half the change in each element's spin–orbit energy is Fe +0.0030, Co −0.0007, Ga +0.0000, Si +0.0000. That splits what two elements cause together equally between them, and would add up to the first part if second order were exact.", "Orbital moments are means over a site's atoms, projected on orthogonalised (Löwdin) atomic orbitals, in second variation, and positive where parallel to the atom's spin.", "The anisotropy field 2|K|/M would be 0.0272 T and the hardness 0.10, but no field, magnetic hardness or energy product is given as a value, since K's sign isn't settled.", "The dipolar part is summed over the spin density of the run without spin–orbit coupling. It leaves out each atom's field on itself, taking an atom to be all the points that lie nearest to it.", "In its projected form, r²SCAN sees the spin density only along the direction that is being tested, so a tilt of the spins away from that direction has no exchange field.", "The finest k-mesh has 4,000 points. The directions' energies are summed on it by tetrahedra, which have no smearing but converge more slowly with the k-mesh. The density, the spin and orbital moments and the elements' shares have a Gaussian smearing of 0.1 eV. The PAW data and the cutoff, of 561 eV, are the defaults of the DFT code."]}, "run_times": {"this_property": ["r²SCAN single point (8 atoms, 500 k-points, spin-polarised): 23 s on 4 vCPUs (Intel Xeon).", "NumPy and SciPy, dipolar sum over the spin density: 5 s on 4 vCPUs (Intel Xeon).", "r²SCAN single point with force-theorem magnetic anisotropy, continued from the converged state (8 atoms, 500 k-points, 4,000-point k-mesh for the non-self-consistent bands, spin-polarised): 3.5 min on 4 vCPUs (Intel Xeon).", "Together these used 16 vCPU-minutes."]}}